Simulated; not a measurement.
{"film": "amorphous SiO₂ with one OH group to six Si", "guest": "Ge", "charge": "0", "method": "Plane-wave PAW DFT in our DFT code, at Γ, in fixed periodic cells with one added atom of the guest. Many starts were proposed by a learned potential, and r²SCAN found every structure here, with a cutoff of 330 eV, coarse grids and a held total spin. Energies are single points at those structures, with a free spin and the program's search for lower electronic states, in r²SCAN, r²SCAN+rVV10 and PBEsol at 570 eV, and in HSE06 and DD-PBE0 at 510 eV. (The cutoffs are smooth, and the program's warnings quote their upper ends, 10% higher.) Another method may prefer another site, spin or path than r²SCAN's. DD-PBE0 is PBE0 with 1/ε∞ of exact exchange, here 0.47. A full shell with a wide gap was tested for a magnetic state only in r²SCAN. There is no spin–orbit coupling, and no thermal or zero-point term. A cell's highest filled and lowest empty Kohn–Sham levels are given where they lie at the guest, shifted for its images, which can put them outside the gap.", "cells": "The film is modelled by 5 periodic cells, with no surface, which were chosen from 12 for a low energy and a wide gap. Each was built from chosen groups, with no dangling bond, by Wooten, Winer and Weaire's bond switching on our own rough springs, at a chosen 2.15 g/cm³, so its chemistry is assumed, and a deposited film has more defects. The learned potential PET-MAD-S 1.6 then relaxed each, with or without a brief anneal, and kept whichever of 60 or more local disturbances lowered it, and r²SCAN+rVV10 relaxed it to zero stress. This record uses 3 of them.", "check_against_measurements": "This film and charge haven't been checked. In the method's main check, which it missed, singly charged ions' barriers in SiO₂ and As₂Se₃ were about a quarter too low. Six looser comparisons were from 56% too low to 31% too high, and four disputed or doubtful measurements were missed by factors of 2 to 9.", "known_errors": "Cells' barriers scatter by a median 21% of their mean. A missed chain leaves a barrier too high, and a missed site too low. Searched twice as hard from another seed, 11 barriers under 2.8 eV moved by a mean of 7% (37% at worst). Higher ones are usually too high: 11 moved by a mean of 12% (39% at worst), mostly downwards. The RPA, at r²SCAN's structures, differed from 113 full shells' barriers by a mean of 4%, and VASP's r²SCAN from 14 barriers by 1%. In cells four times as large, 9 barriers at charge +1 moved by a mean of 1.4%, and 3 other saddles weren't found again. Real films have rarer and deeper traps, and other defects, than a few small cells do.", "film_alone": {"atoms_in_a_cell": {"Si": 36, "O": 75, "H": 6}, "density_g_per_cm3": 2.2, "r²SCAN_permittivity_at_Γ_as_a_median_of_three_cells": {"static": 3.94, "optical": 2.13}, "gap_at_Γ_eV": {"r²SCAN": 6.36, "r²SCAN+rVV10": 6.23, "PBEsol": 5.64, "HSE06": 7.5, "DD-PBE0": 10.59}}, "definitions": "A cell's barrier is the highest top on the lowest chain of hops found that takes the guest from its lowest site to a site at least 10 Å away, and counts from the lowest site. The search, in r²SCAN, pulled the guest from the low sites in many directions, ran elastic bands between some of them, converged the saddles that mattered, and relaxed to both sides of each. The other methods were run only at the first site and r²SCAN's one or two highest tops, so they can miss their own highest. It's that atom's own barrier, with no field and no other defect. The charge is the whole cell's, and the barrier has no correction for its images. The film's strain energy is that of its atoms as they stand, with the guest taken away, over the untouched film. Its lasting change compares the last site with the first, each emptied and relaxed. Two of the film's atoms count as bonded up to 0.33 Å over their covalent radii's sum, unless both are Si, Ge, B or P and they share two or more N, O or C neighbours. A bond is listed as broken or made only if their distance also changes by over 0.5 Å, and a metal's contacts with metals, Si or Ge aren't listed.", "this_charge's_mean_energy_over_the_stablest_at_mid-gap_eV": {"r²SCAN": 0.0, "HSE06": 0.0}, "mean_barrier_eV": {"r²SCAN": 3.08, "r²SCAN+rVV10": 3.05, "PBEsol": 2.74, "HSE06": 3.08, "DD-PBE0": 3.29}, "methods_spread_percent_of_r²SCAN's": 18, "methods_agree_on_the_cells'_order": true, "rates": {"about": "log₁₀ of the rate a second of such a move, from each method's mean barrier, with an assumed prefactor of 10¹³ a second, no field, and the film and the charge unchanged. An error of 0.2 eV is 1.5 powers of ten at 400 °C.", "100 °C": {"r²SCAN": -28.6, "r²SCAN+rVV10": -28.2, "PBEsol": -24.0, "HSE06": -28.6, "DD-PBE0": -31.4, "r²SCAN's_slowest_and_fastest_cells": [-30.5, -26.6]}, "400 °C": {"r²SCAN": -10.1, "r²SCAN+rVV10": -9.8, "PBEsol": -7.5, "HSE06": -10.1, "DD-PBE0": -11.6, "r²SCAN's_slowest_and_fastest_cells": [-11.1, -8.9]}}, "by_cell": {"cell 1": {"search": "9 paths that a learned potential proposed, 1088 pulls (256 of them drawing together atoms of the film that had lost a bond) and 20 bands met 498 sites and 75 converged saddles, in 54,284 force calls, of which the last 14,153 gained little or nothing.", "barrier_eV": {"r²SCAN": 2.93, "r²SCAN+rVV10": 2.91, "PBEsol": 2.71, "HSE06": 2.97, "DD-PBE0": 3.17}, "r²SCAN": {"lowest_site": {"film's_bonds_changed": {"broken": {"O–H": 2}, "made": {"H–H": 1}}, "neighbours_Å": "O 1.79, O 1.82", "guest's_Bader_charge_e": 1.39, "cell's_moment_μB": 0, "highest_filled_level": {"over_the_film's_valence_edge_eV": 0.99, "share_on_the_guest": 0.48}, "lowest_empty_level": {"over_the_film's_valence_edge_eV": 5.77, "share_on_the_guest": 0.61}, "film's_strain_energy_eV": 6.63, "atoms_within_3.6_Å_of_the_guest_xyz": "O 1.65 0.22 0.67; O -0.45 -1.46 0.99; O -2.26 0.87 1.48; O 1.32 -2.11 -1.69; Si -1.84 -2.09 1.49; Si 2.92 -0.58 1.25; H -2.20 1.84 1.55; O 0.46 2.06 2.59; O -3.12 -1.45 0.73; O 0.88 3.10 -1.51; Si -3.50 0.12 0.75"}, "highest_top": {"distance_from_the_lowest_site_Å": 8.5, "film's_bonds_changed_since_then": {"broken": {"Si–O": 1, "H–H": 1}, "made": {"Si–H": 1, "O–H": 1}}, "neighbours_Å": "O 1.63", "guest's_Bader_charge_e": 1.14, "cell's_moment_μB": 0, "highest_filled_level": {"over_the_film's_valence_edge_eV": 1.47, "share_on_the_guest": 0.34}, "lowest_empty_level": {"over_the_film's_valence_edge_eV": 6.0, "share_on_the_guest": 0.57}, "film's_strain_energy_eV": 6.65, "atoms_within_3.6_Å_of_the_guest_xyz": "O -1.25 0.84 0.64; O 1.35 2.01 1.15; O -1.64 -2.15 0.49; O 0.98 2.29 -1.47; O -1.44 -1.88 -2.14; Si -1.14 -2.85 -0.87; O 0.42 -3.18 -0.77; Si 1.18 3.09 -0.04; Si 2.34 1.25 2.20"}, "hops": [{"top_eV": 2.66, "neighbours_at_the_top_Å": "O 1.66", "next_site_eV": 2.11, "neighbours_there_Å": "O 1.65", "guest_moves_Å": 2.4, "film's_largest_move_Å": 5.6, "lesser_sites_passed": 2}, {"top_eV": 2.62, "neighbours_at_the_top_Å": "O 1.63", "next_site_eV": 2.29, "neighbours_there_Å": "O 1.63", "guest_moves_Å": 1.6, "film's_largest_move_Å": 4.2}, {"top_eV": 2.51, "neighbours_at_the_top_Å": "O 1.63", "next_site_eV": 2.34, "neighbours_there_Å": "O 1.64", "guest_moves_Å": 1.3, "film's_largest_move_Å": 3.2}, {"top_eV": 2.93, "neighbours_at_the_top_Å": "O 1.63", "next_site_eV": 2.24, "neighbours_there_Å": "O 1.72, O 2.08", "guest_moves_Å": 5.4, "film's_largest_move_Å": 4.1, "lesser_sites_passed": 1}], "film's_bonds_changed_at_the_end": {"broken": {"Si–O": 1, "H–H": 1}, "made": {"Si–O": 1, "Si–H": 1, "O–H": 1}}, "lasting_change_in_the_film_eV": -0.45}}, "cell 2": {"search": "11 paths that a learned potential proposed, 466 pulls (50 of them drawing together atoms of the film that had lost a bond) and 9 bands met 250 sites and 75 converged saddles, in 23,892 force calls, of which the last 7,736 gained little or nothing.", "barrier_eV": {"r²SCAN": 3.08, "r²SCAN+rVV10": 3.07, "PBEsol": 2.7, "HSE06": 3.03, "DD-PBE0": 3.21}, "r²SCAN": {"lowest_site": {"film's_bonds_changed": {"broken": {"O–H": 2}, "made": {"H–H": 1}}, "neighbours_Å": "O 1.82, O 1.84", "guest's_Bader_charge_e": 1.41, "cell's_moment_μB": 0, "highest_filled_level": {"over_the_film's_valence_edge_eV": 1.17, "share_on_the_guest": 0.46}, "lowest_empty_level": {"over_the_film's_valence_edge_eV": 6.15, "share_on_the_guest": 0.55}, "film's_strain_energy_eV": 6.77, "atoms_within_3.6_Å_of_the_guest_xyz": "O 1.00 -0.35 -1.48; O -1.53 -0.82 -0.60; O 0.38 -2.47 1.11; O -1.78 2.16 -0.37; Si -2.05 -0.74 -2.12; H 0.73 2.87 -1.28; O -1.77 0.78 -2.64; O 0.01 -0.80 3.19; Si 2.04 -0.31 -2.69; H 0.99 2.69 -1.95"}, "highest_top": {"distance_from_the_lowest_site_Å": 3.6, "film's_bonds_changed_since_then": {"broken": {"H–H": 1}, "made": {"O–H": 1}}, "neighbours_Å": "H 1.58, O 2.24, O 2.41", "guest's_Bader_charge_e": 1.12, "cell's_moment_μB": 0, "lowest_empty_level": {"over_the_film's_valence_edge_eV": 4.4, "share_on_the_guest": 0.61}, "film's_strain_energy_eV": 6.45, "atoms_within_3.6_Å_of_the_guest_xyz": "H 0.76 -1.36 0.28; O 1.34 0.93 1.53; O -2.07 -1.16 0.40; H 0.26 2.56 -1.31; O -2.24 -0.08 -1.91; O 0.46 2.15 -2.16; Si 2.85 0.23 1.55; Si -2.74 -1.38 -1.11; O 3.26 -0.01 0.01; Si -2.78 -0.39 1.68; Si 0.87 2.44 2.14; O -1.70 -0.56 2.87; O -2.95 1.17 1.28; O 0.40 3.35 0.90; H -2.50 1.83 1.81"}, "hops": [{"top_eV": 0.88, "top_is": "the highest point of a pull or a band, as no saddle converged", "neighbours_at_the_top_Å": "O 1.82, O 1.86", "next_site_eV": 0.06, "neighbours_there_Å": "O 1.82, O 1.83", "guest_moves_Å": 0.1, "film's_largest_move_Å": 5.4, "lesser_sites_passed": 1}, {"top_eV": 1.01, "neighbours_at_the_top_Å": "O 1.79, O 1.85", "next_site_eV": 0.07, "neighbours_there_Å": "O 1.82, O 1.84", "guest_moves_Å": 0.1, "film's_largest_move_Å": 4.3}, {"top_eV": 1.87, "neighbours_at_the_top_Å": "H 1.76, O 1.80", "next_site_eV": 0.65, "neighbours_there_Å": "H 1.59, O 1.84", "guest_moves_Å": 1.4, "film's_largest_move_Å": 2.7}, {"top_eV": 3.08, "neighbours_at_the_top_Å": "H 1.58, O 2.24, O 2.41", "next_site_eV": 0.92, "neighbours_there_Å": "H 1.58, O 1.85, O 2.35", "guest_moves_Å": 6.1, "film's_largest_move_Å": 5.3, "lesser_sites_passed": 6}, {"top_eV": 1.52, "neighbours_at_the_top_Å": "H 1.58, O 2.04, H 2.07, O 2.08", "next_site_eV": 0.8, "neighbours_there_Å": "H 1.61, O 1.84, O 2.30", "guest_moves_Å": 0.6, "film's_largest_move_Å": 2.8, "lesser_sites_passed": 1}, {"top_eV": 3.0, "neighbours_at_the_top_Å": "H 1.60, O 2.20", "next_site_eV": 1.35, "neighbours_there_Å": "H 1.59, O 1.85", "guest_moves_Å": 9.1, "film's_largest_move_Å": 6.5, "lesser_sites_passed": 3}], "film's_bonds_changed_at_the_end": {"broken": {"Si–O": 1, "O–H": 1, "H–H": 1}, "made": {"Si–O": 1, "O–H": 2}}, "lasting_change_in_the_film_eV": -6.03}}, "cell 3": {"search": "6 paths that a learned potential proposed, 240 pulls (32 of them drawing together atoms of the film that had lost a bond) and 9 bands met 150 sites and 41 converged saddles, in 12,016 force calls, of which the last 7,269 gained little or nothing.", "barrier_eV": {"r²SCAN": 3.22, "r²SCAN+rVV10": 3.18, "PBEsol": 2.8, "HSE06": 3.25, "DD-PBE0": 3.5}, "r²SCAN": {"lowest_site": {"film's_bonds_changed": {"broken": {"O–H": 1}}, "neighbours_Å": "H 1.61, O 1.85", "guest's_Bader_charge_e": 1.15, "cell's_moment_μB": 0, "highest_filled_level": {"over_the_film's_valence_edge_eV": 2.03, "share_on_the_guest": 0.47}, "lowest_empty_level": {"over_the_film's_valence_edge_eV": 6.01, "share_on_the_guest": 0.58}, "film's_strain_energy_eV": 5.53, "atoms_within_3.6_Å_of_the_guest_xyz": "H 0.80 -1.19 0.74; O -1.65 -0.68 0.47; O 0.32 -1.92 -1.80; O 1.65 0.84 2.17; O 2.48 -0.59 -1.35; Si -1.91 -1.16 1.97; H 1.67 0.01 2.67; O -1.33 0.01 2.95; O -1.27 -0.35 -3.07; Si 1.94 -2.01 -1.84"}, "highest_top": {"distance_from_the_lowest_site_Å": 5.7, "film's_bonds_changed_since_then": {"made": {"O–H": 1}}, "neighbours_Å": "O 2.19, Si 2.40, O 2.46", "guest's_Bader_charge_e": 0.37, "cell's_moment_μB": 0, "highest_filled_level": {"over_the_film's_valence_edge_eV": 3.29, "share_on_the_guest": 0.45}, "lowest_empty_level": {"over_the_film's_valence_edge_eV": 5.44, "share_on_the_guest": 0.55}, "film's_strain_energy_eV": 2.72, "atoms_within_3.6_Å_of_the_guest_xyz": "O -1.86 -0.94 0.68; Si 1.85 -1.53 -0.06; O 0.38 0.33 2.40; O 0.98 -1.78 -1.56; O 2.65 -0.12 -0.46; Si 0.89 -1.27 2.62; O -2.78 1.27 -0.44; O 2.09 -1.64 1.64; Si -3.13 -0.27 -0.15; O -0.42 -2.22 2.45; O -0.85 2.78 -1.67; H -1.48 -0.77 -2.91; Si -1.84 -2.29 1.70; Si 0.73 -1.33 -3.08"}, "hops": [{"top_eV": 1.28, "neighbours_at_the_top_Å": "H 1.60, O 1.79", "next_site_eV": 0.51, "neighbours_there_Å": "H 1.63, O 1.90, O 2.28", "guest_moves_Å": 2.8, "film's_largest_move_Å": 1.1}, {"top_eV": 3.22, "neighbours_at_the_top_Å": "H 1.82, O 2.27", "next_site_eV": 2.8, "neighbours_there_Å": "O 2.30, O 2.38", "guest_moves_Å": 0.3, "film's_largest_move_Å": 2.5}, {"top_eV": 3.22, "neighbours_at_the_top_Å": "O 2.19, Si 2.40, O 2.46", "next_site_eV": 1.88, "neighbours_there_Å": "O 1.81, Si 2.50", "guest_moves_Å": 5.5, "film's_largest_move_Å": 2.3, "lesser_sites_passed": 4}, {"top_eV": 3.01, "neighbours_at_the_top_Å": "Si 2.42, O 2.43", "next_site_eV": 1.92, "neighbours_there_Å": "O 1.81, Si 2.44", "guest_moves_Å": 2.5, "film's_largest_move_Å": 1.4, "lesser_sites_passed": 1}, {"top_eV": 2.94, "neighbours_at_the_top_Å": "O 2.20, Si 2.36", "next_site_eV": 2.63, "neighbours_there_Å": "O 2.16, Si 2.44", "guest_moves_Å": 1.9, "film's_largest_move_Å": 1.1}, {"top_eV": 2.69, "neighbours_at_the_top_Å": "none (the nearest is H at 2.18)", "next_site_eV": 2.53, "neighbours_there_Å": "H 2.10", "guest_moves_Å": 1.3, "film's_largest_move_Å": 1.1}], "film's_bonds_changed_at_the_end": {"made": {"O–H": 1}}, "lasting_change_in_the_film_eV": 0.0}}}, "run_times": ["further relaxations at one charge, in r²SCAN at the searches' cutoff, in our DFT code, 3 runs (118 atoms): 942 to 1,395 s each on 8 vCPUs (AMD EPYC).", "a stretch of the search for hops, in r²SCAN at the searches' cutoff, in our DFT code, 12 runs (118 atoms): 1,545 to 8,012 s each on 16 vCPUs (AMD EPYC, AMD EPYC 9755, Intel Xeon, Intel Xeon 6975P-C).", "searches for saddles and their ends with a learned potential, and not DFT, 6 runs (118 atoms): 512 to 850 s each on one shared H100.", "saddles from proposed paths, in r²SCAN at the searches' cutoff, in our DFT code, 3 runs (118 atoms): 3,998 to 10,548 s each on 8 vCPUs (AMD EPYC, AMD EPYC 9755).", "a stretch of the search for hops, in r²SCAN at the searches' cutoff, in our DFT code (118 atoms): 3,487 s on one H100.", "single points in r²SCAN, with the search for lower states, in our DFT code, 11 runs (117 to 118 atoms): 134 to 1,089 s each on 8 vCPUs (AMD EPYC, AMD EPYC 9755, Intel Xeon 6975P-C).", "single points in r²SCAN, then r²SCAN+rVV10, then PBEsol, with the search for lower states, in our DFT code, 8 runs (118 atoms): 128 to 256 s each on 8 vCPUs (AMD EPYC, AMD EPYC 9755).", "single points in HSE06, then DD-PBE0, with the search for lower states, in our DFT code, 8 runs (118 atoms): 29 to 40 s each on one H100.", "relaxations of the film with the guest taken out, in r²SCAN at the searches' cutoff, in our DFT code, 3 runs (117 atoms): 293 to 436 s each on 4 vCPUs (AMD EPYC 9755)."]}